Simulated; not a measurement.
{"formula": "TlNdS2", "space_group": "R-3m", "property": "dielectric response", "method": {"name": "r²SCAN perturbation theory for the field, and r²SCAN+rVV10 finite displacements for the vibrations, at 0 K", "program": "our DFT code", "known_error": "In our tests against measurements, in r²SCAN, electronic permittivities of main-group and closed-shell compounds were typically 4% too high (65 crystals), and static ones from 20 to 40 were 16% off (20, mostly measured at room temperature), but no tested crystal had 4f in the core without being an oxide."}, "notes": ["The indices and the reflectance, at normal incidence, hold well below the gap and above the vibrations, and the polarisability is by Clausius and Mossotti's relation. A single permittivity is a mean over directions, and the single index and the reflectance follow from the mean electronic permittivity. The principal indices are listed lowest first, and the birefringence is their spread.", "Tensors have x along a and y in the plane of a and b, and a Born tensor is that of the atom at its site's listed position, with a row for each direction of the field.", "The listed frequencies are harmonic, at Γ and transverse, with each degenerate set given once. Stability away from Γ wasn't calculated.", "The values leave out spin–orbit coupling.", "The remaining notes are on the crystal's structure and ground state.", "Nd is calculated as trivalent, with its 4f electrons held in the core, so their moment and levels are left out. Its PAW file is pslibrary's, regenerated with an added f projector that was set by agreement with VASP.", "The gap in r²SCAN+rVV10 is typically 20 to 30% too narrow, by our tests.", "The ground state's values with spin–orbit coupling are our DFT code's without it, plus the changes that VASP finds in r²SCAN, since our DFT code can't add it with our PAW files that hold 4f electrons in the core."], "values": {"static_permittivity": 21.9, "electronic_permittivity": 6.67, "ionic_permittivity": 15.2, "refractive_index": 2.58, "principal_refractive_indices": [2.567, 2.567, 2.615], "birefringence": 0.048, "reflectance_below_the_gap": 0.195, "electronic_polarisability_Å3_per_formula_unit": 17.3, "static_permittivity_tensor": [[19.7, 0, 0], [0, 19.7, 0], [0, 0, 26.3]], "electronic_permittivity_tensor": [[6.59, 0, 0], [0, 6.59, 0], [0, 0, 6.84]], "born_charges_e": [{"site": "Tl", "mean": 2.11, "tensor": [[1.68, 0, 0], [0, 1.68, 0], [0, 0, 2.97]]}, {"site": "Nd", "mean": 3.91, "tensor": [[4.38, 0, 0], [0, 4.38, 0], [0, 0, 2.97]]}, {"site": "S", "mean": -3.01, "tensor": [[-3.03, 0, 0], [0, -3.03, 0], [0, 0, -2.97]]}], "infrared_active_frequencies_cm-1": [46, 74, 171, 202], "permittivity_that_each_adds": [1.52, 4.76, 7.23, 1.73], "other_optical_frequencies_cm-1": [213, 261], "highest_polar_longitudinal_frequency_cm-1": 279}, "structure": {"cell": {"a": 4.145, "c": 22.288}, "sites": [["Tl", "3a", 0, 0, 0], ["Nd", "3b", 0, 0, 0.5], ["S", "6c", 0, 0, 0.2358]], "relaxed_in": "r²SCAN+rVV10", "starting_structure": "a calculated one from the Materials Project"}, "ground_state": {"method": "r²SCAN+rVV10", "program": "our DFT code", "energy_above_hull_meV_per_atom": 0, "magnetic_order_without_4f_moments": "none"}, "notes_on_the_results": {"notes": ["Of the 15.2 that the ions add to the mean permittivity, 7.23 comes from the vibration at 171 cm⁻¹ (kinetic energy 74% S and 26% Nd), 4.76 from that at 74 cm⁻¹ (49% Tl, 28% S and 23% Nd) and 1.73 from that at 202 cm⁻¹ (56% S and 42% Nd). The lowest vibration that adds 0.1 or more is at 46 cm⁻¹ (50% Tl, 39% Nd and 11% S), and adds 1.52. The polar vibrations' mean frequency, weighted by what each adds and taken over inverse squares, is 90 cm⁻¹.", "The lowest optical vibration's kinetic energy is 50% Tl, 39% Nd and 11% S, and the highest one's 100% S.", "The structure's symmetry forbids piezoelectricity."]}, "run_times": {"this_property": ["Our DFT code, r²SCAN+rVV10 finite-difference Γ-point phonons with their ground state (4 atoms, 196 k-points): 33 s on 16 vCPUs (AMD EPYC).", "Our DFT code, r²SCAN DFPT permittivity and Born charges with their ground state (4 atoms, 196 k-points, 256-point k-mesh for the field's response in a reduced basis, 1,920-point k-mesh for the sum of the electric susceptibility): 2.4 min on 4 vCPUs (AMD EPYC).", "Together these used 18 vCPU-minutes."]}}